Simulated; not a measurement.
{"material": "Ti(0001) on TiSi-ended Ti₅Si₃(0001) (Mn₅Si₃ structure)", "family": "metal films on silicides and a germanide", "design": {"metal": "Ti(0001)", "substrate": "Ti5Si3(0001):TiSi"}, "interface": "Ti(0001) on TiSi-ended Ti₅Si₃(0001) (Mn₅Si₃ structure)", "metal_structure": "hcp", "model": "A clean film on a clean face, at 0 K. It is strained to a common cell with at least six of its atoms to a layer, and never to a smaller one or a multiple of that, even where the two lattices match, so it usually meets the face at many different sites. The work of adhesion is the work to part them, or twice the metal's surface energy if that is less. The contact angle follows from it by the Young–Dupré equation.", "method": "r²SCAN+rVV10 with PAW at 450 eV, in the DFT code. The learned potential PET-MAD searched for the face's reconstruction and the film's placing, and DFT relaxed the lowest that it found, with the ceramic's lower half held and the film's outer layers rigid. There is no dipole correction. The metal's surface energy is for the film's own strain, by r²SCAN+rVV10, with its own PAW datasets and a smooth cutoff centred on 360 eV. The crystal was strained in the plane as the film is, and its planes' spacing was relaxed. A slab of eight such planes, with one cell in the plane and so no room to reconstruct, was relaxed, and counted from that crystal. With no strain that method gives 2.40 J/m², against 2.40 at 450 eV in the DFT code. Each material's crystal, the ceramic's surface energy and an insulator's band edges were calculated once beforehand, and aren't among this design's timed runs. The crystals and edges are from the DFT code, and a surface energy whose method isn't given above is from the DFT code.", "check_against_measurements": {"summary": "No measurement of wetting was found for these crystals, so the values are unchecked. On insulating oxides and halides, the same method's changes were 0.73 J/m² off, against 0.84 for predicting none.", "properties": {}}, "warnings": ["This face's ending names its highest atoms, or an ionic crystal's highest cation, which needn't make up its whole outer plane."], "caution": "Some of these results are doubtful; see the notes after them.", "work_of_adhesion_J_per_m2": 4.43, "work_to_part_J_per_m2": 4.43, "work_to_part_before_sides_relax_J_per_m2": 4.7, "work_to_part_by_PET_MAD_J_per_m2": 4.04, "given_back_as_sides_relax_J_per_m2": {"film": 0.13, "ceramic": 0.13}, "contact_angle_degrees": 42, "metal_surface_energy_J_per_m2": 2.55, "ceramic_surface_energy_mean_of_both_faces_J_per_m2": 2.35, "first_layer_above_highest_ceramic_atom_angstrom": 2.08, "first_layer_to_nearest_ceramic_atom": {"Ti–Ti": {"least_angstrom": 2.79, "mean_angstrom": 2.8, "film_atoms": 7, "film_atoms_near_the_least": 7, "near_means_within_angstrom": 0.35}, "Ti–Si": {"least_angstrom": 2.65, "mean_angstrom": 2.66, "film_atoms": 7, "film_atoms_near_the_least": 7, "near_means_within_angstrom": 0.35}}, "in_the_top_angstrom_of_a_cell_of_the_bare_face": "3 Si and 3 Ti", "area_angstrom2": 47.8, "film_principal_strains": [-0.0407, -0.0407], "angle_as_laid_between_film_shortest_in_plane_bond_and_face_shortest_repeat_degrees": 19.1, "k_mesh": [4, 4, 1], "crystals": ["Ti₅Si₃ is indexed in P63/mcm, with a = 7.432 Å, c = 5.100 Å, as DFT relaxed it. It started from the Crystallography Open Database's entry 1541130, which PET-MAD relaxed first."], "structure_relaxed_by_PET_MAD": {"cell_angstrom": [[-3.716, -6.436, 0.0], [7.432, 0.0, 0.0], [0.0, 0.0, 29.288]], "elements": ["Ti", "Ti", "Ti", "Si", "Si", "Si", "Ti", "Ti", "Ti", "Ti", "Ti", "Si", "Si", "Si", "Ti", "Ti", "Ti", "Ti", "Ti", "Si", "Si", "Si", "Ti", "Ti", "Ti", "Ti", "Ti", "Si", "Si", "Si", "Ti", "Ti", "Ti", "Ti", "Ti", "Ti", "Ti", "Ti", "Ti", "Ti", "Ti", "Ti", "Ti", "Ti", "Ti", "Ti", "Ti", "Ti", "Ti", "Ti", "Ti", "Ti", "Ti", "Ti", "Ti", "Ti", "Ti", "Ti", "Ti", "Ti"], "positions_angstrom": [[1.779, -0.01, 14.302], [2.841, -4.883, 14.31], [-0.896, -1.519, 14.288], [4.478, 0.063, 14.514], [1.419, -2.584, 14.482], [-2.182, -3.897, 14.486], [3.718, -2.138, 13.377], [-0.001, -4.294, 13.146], [5.559, 0.009, 11.906], [0.925, -1.62, 11.896], [-2.777, -4.822, 11.902], [2.924, -0.02, 11.882], [2.268, -3.888, 11.888], [-1.483, -2.524, 11.883], [-0.001, -4.289, 10.593], [3.713, -2.145, 10.608], [1.857, 0.0, 9.332], [2.787, -4.828, 9.332], [-0.929, -1.608, 9.332], [4.517, 0.0, 9.332], [1.457, -2.524, 9.332], [-2.259, -3.912, 9.332], [3.716, -2.145, 8.001], [0.001, -4.291, 8.001], [5.557, 0.0, 6.938], [0.937, -1.623, 6.937], [-2.778, -4.812, 6.937], [-0.793, -6.436, 6.653], [2.255, -3.905, 6.653], [-1.462, -2.532, 6.656], [-0.001, -4.29, 5.5], [3.716, -2.145, 5.5], [4.199, -7.932, 16.734], [-0.575, -7.011, 16.694], [1.581, -8.832, 16.644], [-3.724, -10.702, 16.023], [-1.058, -9.792, 16.664], [1.047, -11.652, 16.742], [2.133, -6.076, 16.766], [2.608, -7.622, 19.091], [5.279, -6.761, 19.095], [-0.014, -8.562, 19.02], [2.164, -10.376, 18.939], [-2.678, -9.543, 18.936], [-0.511, -11.3, 19.1], [0.466, -5.769, 18.972], [4.228, -7.942, 21.475], [-0.55, -7.022, 21.475], [1.574, -8.861, 21.475], [-3.735, -10.7, 21.475], [-1.081, -9.781, 21.475], [1.043, -11.62, 21.475], [2.104, -6.103, 21.475], [2.635, -7.635, 23.788], [5.289, -6.716, 23.788], [-0.019, -8.555, 23.788], [2.104, -10.394, 23.788], [-2.673, -9.474, 23.788], [-0.55, -11.313, 23.788], [0.512, -5.796, 23.788]]}, "structure_relaxed_by_DFT": {"cell_angstrom": [[-3.716, -6.436, 0.0], [7.432, 0.0, 0.0], [0.0, 0.0, 29.288]], "elements": ["Ti", "Ti", "Ti", "Si", "Si", "Si", "Ti", "Ti", "Ti", "Ti", "Ti", "Si", "Si", "Si", "Ti", "Ti", "Ti", "Ti", "Ti", "Si", "Si", "Si", "Ti", "Ti", "Ti", "Ti", "Ti", "Si", "Si", "Si", "Ti", "Ti", "Ti", "Ti", "Ti", "Ti", "Ti", "Ti", "Ti", "Ti", "Ti", "Ti", "Ti", "Ti", "Ti", "Ti", "Ti", "Ti", "Ti", "Ti", "Ti", "Ti", "Ti", "Ti", "Ti", "Ti", "Ti", "Ti", "Ti", "Ti"], "positions_angstrom": [[1.787, 0.003, 14.273], [2.82, -4.876, 14.284], [-0.895, -1.544, 14.269], [4.484, 0.042, 14.501], [1.434, -2.57, 14.49], [-2.204, -3.899, 14.48], [3.714, -2.138, 13.346], [0.001, -4.293, 13.116], [5.562, 0.006, 11.896], [0.932, -1.625, 11.894], [-2.776, -4.817, 11.894], [2.927, -0.016, 11.862], [2.267, -3.891, 11.871], [-1.478, -2.527, 11.867], [0.001, -4.29, 10.581], [3.716, -2.146, 10.605], [1.857, 0.0, 9.332], [2.787, -4.828, 9.332], [-0.929, -1.608, 9.332], [4.517, 0.0, 9.332], [1.457, -2.524, 9.332], [-2.259, -3.912, 9.332], [3.716, -2.145, 8.001], [0.001, -4.291, 8.001], [5.557, 0.0, 6.938], [0.937, -1.623, 6.937], [-2.778, -4.812, 6.937], [-0.793, -6.436, 6.653], [2.255, -3.905, 6.653], [-1.462, -2.532, 6.656], [-0.001, -4.29, 5.5], [3.716, -2.145, 5.5], [4.171, -7.944, 16.722], [-0.624, -7.062, 16.665], [1.584, -8.796, 16.636], [-3.724, -10.722, 15.923], [-1.018, -9.847, 16.669], [1.074, -11.693, 16.726], [2.161, -6.073, 16.732], [2.598, -7.603, 19.057], [5.278, -6.768, 19.059], [-0.008, -8.552, 18.982], [2.186, -10.369, 18.889], [-2.686, -9.546, 18.902], [-0.493, -11.301, 19.063], [0.458, -5.731, 18.877], [4.227, -7.938, 21.432], [-0.55, -7.019, 21.432], [1.573, -8.858, 21.432], [-3.735, -10.697, 21.432], [-1.081, -9.777, 21.432], [1.042, -11.616, 21.432], [2.104, -6.1, 21.432], [2.635, -7.632, 23.745], [5.289, -6.712, 23.745], [-0.02, -8.551, 23.745], [2.104, -10.39, 23.745], [-2.674, -9.471, 23.745], [-0.55, -11.31, 23.745], [0.511, -5.793, 23.745]]}, "notes_on_the_results": {"warnings": ["To fit the cell, the film's area is reduced by over 5%. The metal's surface energy is that strained film's. The comparison with measurements used unstrained ones, so it doesn't test this one.", "The work to part, the contact angle and any cap on the work of adhesion are the strained film's too. A thick film or a drop would shed the strain, and its values would need a less strained cell."]}, "run_times": ["search of a film's placings with PET-MAD (60 atoms): 53 s on 16 vCPUs (AMD EPYC).", "r²SCAN+rVV10 relaxation of a slab, 5 runs (28 to 60 atoms): 34 to 131 s each on 16 vCPUs (AMD EPYC).", "r²SCAN+rVV10 relaxation of a metal's crystal and slab, 2 runs (8 atoms): 24 to 59 s each on 16 vCPUs (Intel Xeon)."]}